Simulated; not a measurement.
{"step": "PF2* → PF* + F*", "face": "Pt(111)", "about": "Part of a network of reactions for the thermal atomic layer deposition of Pt on itself. The slab was cut from the crystal at rev-vdW-DF2's lattice (a = 3.954 Å), and is 6.8 Å thick, with its lowest 50% of atoms held. In rev-vdW-DF2's tests of this slab with Cl, CO and an adatom, a finer k-mesh than the energies' moved an energy of adsorption by up to 0.02 eV (1.5%), a wider cell (where the site was the same) by 0.03 eV (1.7%), and more held layers by 0.04 eV (2.7%), where the percentages are of those energies' mean size.", "method": "Plane-wave PAW DFT in our DFT code. rev-vdW-DF2 made the structures and vibrations, from starts that learned potentials proposed, and r²SCAN+rVV10, optB88-vdW and RPBE are single points on those structures. optB88-vdW is close kin to rev-vdW-DF2, so their agreement shows little, and RPBE has no dispersion, so it binds large fragments too weakly. A star marks what is adsorbed. Each fragment is alone in its cell on a clean face, where a film that grows is crowded and rough. Energies are electronic, with no zero-point energy unless they say so. The slab is Pt76, with its lowest 38 atoms held, in a cell of 1.29 nm² by 22.5 Å, with a dipole correction. Its k-mesh is 2×2 shifted for structures and 3×3 shifted for energies, which are extrapolated from a Gaussian smearing of 0.2 eV. Each energy had a search for lower electronic states. rev-vdW-DF2's also tested for a magnet, and the other methods have spin only where it found one. Wavenumbers are with the slab held still, so by the reduced mass the stretch of a bond to one of its atoms is too low, by up to about half where that atom is much the lighter. Reactants and products are each at their lowest found, and apart, from runs that aren't among those timed here. Atoms count as bonded within 1.22 times the sum of their covalent radii plus 0.1 Å, and hollows of different stacking aren't told apart.", "search": "The learned potential PET-MAD began 18 scans and 40 guesses with the bonds half made, and refined the lowest, which it also tried at 24 other places. Another learned potential climbed from 32 copies of the lowest tops. DFT tried 2 of the lowest paths, and a lower one may exist. Moves between sites and conformers are taken to be faster than the step. One calculator jumped between all these structures, which is the likely cause of any warning on its trajectory's energy.", "known_errors": ["Against 15 barriers of small molecules on Ru, Rh, Ir and NiAl, derived from measurements (three are those of functionals that match molecular beams, one of them RPBE), the mean absolute error was 0.41 eV (46% of the mean size) in rev-vdW-DF2, 0.50 (55%) in r²SCAN+rVV10, 0.35 (39%) in optB88-vdW and 0.16 (18%) in RPBE. On average rev-vdW-DF2 put the 7 from the gas 0.56 eV (77%) too low, the 5 splittings on the surface 0.29 eV (31%) too low and the 3 recombinations 0.28 eV (22%) too high. In rev-vdW-DF2, 29 differences between them of over 0.2 eV (0.87 on average) were 58% off, and 86% had the right sign. So rev-vdW-DF2 missed our pass mark (0.2 eV and 25%, with differences under 50% off and 85% right in sign). RPBE met it. Trends between faces are barely tested. No measured case had a halogen, a precursor or a large ligand, or was on Mo or a silicide.", "A random 162 steps were searched again on PET-MAD alone, about three times as hard and from another seed. In rev-vdW-DF2 its top was over 0.1 eV lower (about 14% of a typical barrier) in 24, and that much higher in 11. Only 10 of the lower ones were converged saddles that lead to the products, and those were at most 0.5 eV lower.", "As a test of the program alone, VASP made r²SCAN+rVV10 single points on the same structures for 1099 steps of smaller fragments without spin. Its barriers differed from our DFT code's by a mean 0.004 eV (0.6% of their mean size), and by at most 0.03."], "outcome": "The top is a saddle that was converged on DFT's forces, with a negative curvature along its mode. DFT relaxations from its two sides gave the structures before and after it. Those could stop at 0.05 eV/Å, so either may be a shelf and no true minimum.", "top_above_the_reactants_eV": {"rev-vdW-DF2": 1.12, "r²SCAN+rVV10": 1.13, "optB88-vdW": 1.15, "RPBE": 1.25, "range": "0.13 eV, 11% of their mean size (0.03 eV without RPBE)"}, "reaction_energy_eV": {"rev-vdW-DF2": 0.95, "r²SCAN+rVV10": 0.87, "optB88-vdW": 0.99, "RPBE": 1.02, "range": "0.15 eV, 16% of their mean size (0.12 eV without RPBE)", "signs": "agree"}, "rates": {"about": "By transition-state theory, at kT/h over the highest in free energy of the top and the two sides, with no tunnelling, diffusion or count of equivalent paths. Where two fragments meet, a constant is per site, and is to be multiplied by both coverages. The adsorbate's atoms vibrate harmonically on a rigid slab, with imaginary modes and those under 50 cm⁻¹ raised to that, which understates the entropy of what is loosely bound.", "°C": [200, 300, 400], "forward": {"rev-vdW-DF2_zero_point_change_to_the_top_eV": -0.04, "rev-vdW-DF2_prefactor_over_the_top_at_300_°C_per_s": "4.0e+12", "log10_rate_constant_per_s": {"rev-vdW-DF2": [1.1, 3.1, 4.6], "r²SCAN+rVV10": [0.9, 3.0, 4.4], "optB88-vdW": [0.8, 2.9, 4.4], "RPBE": [-0.3, 2.0, 3.6], "range": [1.4, 1.1, 1.0], "range_without_RPBE": [0.3, 0.2, 0.2]}}, "backward": {"rev-vdW-DF2_zero_point_change_to_the_top_eV": -0.01, "rev-vdW-DF2_prefactor_over_the_top_at_300_°C_per_s": "2.1e+12", "log10_rate_constant_per_s": {"rev-vdW-DF2": [10.7, 11.0, 11.2], "r²SCAN+rVV10": [9.6, 10.1, 10.4], "optB88-vdW": [10.8, 11.1, 11.3], "RPBE": [10.0, 10.4, 10.7], "range": [1.2, 1.0, 0.9], "range_without_RPBE": [1.2, 1.0, 0.9]}}}, "in_rev-vdW-DF2": {"apart": {"PF2*": "P to 2 Pt", "F*": "F to 1 Pt", "PF*": "P to 3 Pt"}, "along_the_path": {"before": {"eV_against_the_top_on_the_structures_mesh": -1.11, "parting_P2–F3_Å": 1.58, "bonded": "P to 2 Pt"}, "top": {"eV_against_the_top_on_the_structures_mesh": 0.0, "parting_P2–F3_Å": 2.29, "bonded": "P to 3 Pt; F to 1 Pt"}, "after": {"eV_against_the_top_on_the_structures_mesh": -0.19, "parting_P2–F3_Å": 3.31, "bonded": "P to 3 Pt; F to 1 Pt"}}, "at_the_top": {"bonds_to_the_slab_Å": {"P2–Pt(s)": [2.21, 2.21, 2.31], "F3–Pt(s)": [2.13]}, "own_bonds_Å": {"F1–P2": 1.57}, "bader_charge_e": 0.02, "bader_charges_e": {"F1": -0.77, "P2": 1.38, "F3": -0.59}, "work_function_eV": {"clean": 5.95, "with_it": 6.13}, "d_band_centre_of_the_bonded_atoms_when_clean_eV": -2.18, "largest_move_of_a_slab_atom_Å": 0.22, "wavenumbers_cm-1": "185i 113 133 149 230 279 366 367 862", "structure_Å": "F1 0.00 0.00 3.02; P2 0.14 -0.18 1.47; F3 1.46 -1.96 2.03; Pt(s) -0.82 -1.59 0.05; Pt(s) -1.01 1.35 0.17; Pt(s) 1.75 0.33 0.05; Pt(s) 1.89 -2.56 0.04"}}, "run_times": ["a search for a fragment's poses with the learned potential PET-MAD (79 atoms): 520 s on 16 vCPUs (Intel Xeon).", "a search for a step's saddles with the learned potential PET-MAD (79 atoms): 341 s on 16 vCPUs (Intel Xeon).", "rev-vdW-DF2 search for a saddle and its ends in our DFT code, with the learned potential PET-MAD choosing the steps, 2 runs (79 atoms): 516 to 567 s each on 16 vCPUs (AMD EPYC, Intel Xeon).", "rev-vdW-DF2 relaxation of a slab in our DFT code (76 atoms): 85 s on 16 vCPUs (Intel Xeon).", "rev-vdW-DF2 single point on a slab in our DFT code, with a search for lower electronic states, 3 runs (76 to 79 atoms): 46 to 482 s each on 16 vCPUs (AMD EPYC, Intel Xeon).", "r²SCAN+rVV10 single point on a slab in our DFT code, with a search for lower electronic states, 2 runs (76 to 79 atoms): 208 to 225 s each on 16 vCPUs (AMD EPYC).", "optB88-vdW single point on a slab in our DFT code, with a search for lower electronic states, 2 runs (76 to 79 atoms): 71 to 87 s each on 16 vCPUs (AMD EPYC).", "RPBE single point on a slab in our DFT code, with a search for lower electronic states, 2 runs (76 to 79 atoms): 69 to 78 s each on 16 vCPUs (AMD EPYC).", "searches for saddles and their ends with a learned potential, and not DFT (79 atoms): 13 s on one shared H100.", "rev-vdW-DF2 force constants of an adsorbate by finite differences in our DFT code (79 atoms): 605 s on 16 vCPUs (Intel Xeon)."]}